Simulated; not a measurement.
{"fragment": "N2", "formula": "N2", "face": "NiSi₂(111)", "about": "Part of a network of reactions for the thermal atomic layer deposition of NiSi2 on itself. The slab was cut from the crystal at rev-vdW-DF2's lattice (a = 5.437 Å), and is 10.9 Å thick, with its lowest 50% of atoms held and Si outermost. In rev-vdW-DF2 it had the lowest surface energy of 18 endings of 9 low-index faces that aren't polar, each in its smallest cell, at chemical potentials midway between those of the film's equilibria with its two neighbouring solids. In rev-vdW-DF2's tests of this slab with Cl, CO and an adatom, a finer k-mesh than the energies' moved an energy of adsorption by up to 0.02 eV (2.5%), a wider cell (where the site was the same) by 0.009 eV (1.1%), and more held layers by 0.01 eV (1.2%), where the percentages are of those energies' mean size.", "method": "Plane-wave PAW DFT. rev-vdW-DF2 made the structures and vibrations, from starts that learned potentials proposed, and r²SCAN+rVV10, optB88-vdW and RPBE are single points on those structures. optB88-vdW is close kin to rev-vdW-DF2, so their agreement shows little, and RPBE has no dispersion, so it binds large fragments too weakly. A star marks what is adsorbed. Each fragment is alone in its cell on a clean face, where a film that grows is crowded and rough. Energies are electronic, with no zero-point energy unless they say so. The slab is Ni36Si72, with its lowest 54 atoms held, in a cell of 1.15 nm² by 27.5 Å, with a dipole correction. Its k-mesh is 2×2 shifted for structures and 3×3 shifted for energies, which are extrapolated from a Gaussian smearing of 0.2 eV. Each energy had a search for lower electronic states. rev-vdW-DF2's also tested for a magnet, and the other methods have spin only where it found one. Free molecules and solids were relaxed in rev-vdW-DF2 too, in cells and meshes of their own, and each method has one cutoff for them and the slab. Atoms count as bonded within 1.22 times the sum of their covalent radii plus 0.1 Å, and hollows of different stacking aren't told apart. Wavenumbers are with the slab held still, so by the reduced mass the stretch of a bond to one of its atoms is too low, by up to about half where that atom is much the lighter.", "search": "The learned potential PET-MAD relaxed 40 starts, which were made by docking it at random sites. It then tried 16 changes to the lowest. Another learned potential relaxed 48 more starts. DFT relaxed 5 of the proposed structures.", "known_errors": ["Against 9 binding energies of H, O and small molecules on Ru, Rh and Ir, derived from measurements, the mean absolute error was 0.33 eV (29% of the mean size) in rev-vdW-DF2, 0.49 (43%) in r²SCAN+rVV10, 0.33 (29%) in optB88-vdW and 0.29 (25%) in RPBE. In rev-vdW-DF2, all of them were too strong. RPBE's error is mostly that of NH₃ and two alkanes, which it binds too weakly or not at all. In rev-vdW-DF2, 7 differences between them of over 0.2 eV (0.61 on average) were 25% off, and 100% had the right sign. So rev-vdW-DF2 missed our pass mark (0.2 eV and 25%, with differences under 50% off and 85% right in sign). Trends between faces are barely tested. No measured case had a halogen, a precursor or a large ligand, or was on Mo or a compound.", "A random 75 early fragments were searched again, about three times as hard and from another seed. In rev-vdW-DF2 that found a state over 0.1 eV lower (3% of a mean formation energy) in 6 of them, by at most 0.8 eV. The larger ones among them had had about 50 to 65 starts on PET-MAD, where later ones have 112."], "adsorption_energy_eV": {"reaction": "N2(g) → N2*", "rev-vdW-DF2": -0.09, "r²SCAN+rVV10": -0.1, "optB88-vdW": -0.13, "RPBE": 0.04, "range": "0.17 eV, of values near zero (0.04 eV without RPBE)", "signs": "differ, but only by RPBE's"}, "formation_energy_eV": {"reaction": "2 NH3(g) → N2* + 3 H2(g)", "rev-vdW-DF2": 1.59, "r²SCAN+rVV10": 1.89, "optB88-vdW": 1.42, "RPBE": 1.65, "range": "0.47 eV, 29% of their mean size (0.47 eV without RPBE)", "signs": "agree"}, "desorption": {"about": "Whole, by detailed balance with an ideal gas, assuming that every collision sticks with no barrier, on 15 sites a nm². It may react sooner. The adsorbate's atoms vibrate harmonically on a rigid slab, with imaginary modes and those under 50 cm⁻¹ raised to that, which understates the entropy of what is loosely bound.", "°C": [200, 300, 400], "rev-vdW-DF2_zero_point_change_on_adsorbing_eV": 0.02, "free_energy_of_adsorption_at_10_Pa_eV": {"rev-vdW-DF2": [0.77, 0.94, 1.11], "r²SCAN+rVV10": [0.77, 0.94, 1.11], "optB88-vdW": [0.74, 0.91, 1.08]}, "log10_rate_constant_per_s": {"rev-vdW-DF2": [12.4, 12.4, 12.4], "r²SCAN+rVV10": [12.4, 12.4, 12.4], "optB88-vdW": [12.1, 12.1, 12.2], "range": [0.3, 0.3, 0.2]}, "unbound_at_this_structure_or_too_weakly_bound_for_a_rate_in": ["RPBE"]}, "in_rev-vdW-DF2": {"bonded": "no bond to the slab", "bonds_to_the_slab_Å": "none, and the nearest contact is 3.72 Å", "own_bonds_Å": {"N1–N2": 1.1}, "bader_charge_e": -0.03, "bader_charges_e": {"N1": -0.01, "N2": -0.01}, "work_function_eV": {"clean": 4.74, "with_it": 4.73}, "largest_move_of_a_slab_atom_Å": 0.0, "wavenumbers_cm-1": "41i 21 23 44 69 2341", "structure_Å": "N1 0.00 0.00 3.32; N2 0.76 0.80 3.35"}, "run_times": ["a search for a fragment's poses with the learned potential PET-MAD (110 atoms): 357 s on 16 vCPUs (AMD EPYC).", "relaxations with a learned potential, and not DFT (110 atoms): 8 s on one shared H100.", "rev-vdW-DF2 relaxation of a slab, 6 runs (108 to 110 atoms): 33 to 153 s each on 16 vCPUs (AMD EPYC).", "rev-vdW-DF2 single point on a slab, with a search for lower electronic states, 3 runs (108 to 110 atoms): 26 to 305 s each on 16 vCPUs (AMD EPYC).", "r²SCAN+rVV10 single point on a slab, with a search for lower electronic states, 2 runs (108 to 110 atoms): 128 to 160 s each on 16 vCPUs (AMD EPYC).", "optB88-vdW single point on a slab, with a search for lower electronic states, 2 runs (108 to 110 atoms): 47 to 48 s each on 16 vCPUs (AMD EPYC).", "RPBE single point on a slab, with a search for lower electronic states, 2 runs (108 to 110 atoms): 35 to 45 s each on 16 vCPUs (AMD EPYC).", "rev-vdW-DF2 force constants of an adsorbate by finite differences in the DFT code (110 atoms): 168 s on 16 vCPUs (AMD EPYC)."]}